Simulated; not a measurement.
{"formula": "Mg4PtZn2", "space_group": "R-3m", "property": "orbital make-up of the electronic states", "method": {"name": "r²SCAN, with Löwdin's projections of the states", "program": "our DFT code", "known_error": "In our tests on 61 crystals, our DFT code and VASP agreed within 0.05 eV on a centre and 1 point on a share nine times in ten, but another choice of orbitals often changes a share by 10 to 60% of itself, and typically moves a centre by 0.1 eV, or by 0.3 for an early metal's d and 0.7 for a metal's p."}, "notes": ["Our DFT code projects the states on free atoms' orbitals, made orthogonal by Löwdin's method, and our own script averages over energy, so counts and shares are approximate.", "A shell's centre is the mean energy of the middle 80% of its filled states, over all its element's atoms, and its marks are the means around their 10% and 90% points. Its count includes its share of the bonds, so a formally empty shell has one too.", "In our tests against measurement (in arXiv:1505.05245 and arXiv:2007.11150), r²SCAN put the d states of Zn and Cd 1.6 to 3.2 eV too high.", "Energies are from the Fermi level, and states are counted down to −12 eV, or −17 for Zn 3d. A shell may have gaps between its marks, so its centre is a mean and needn't be a level. Weight in a distant band can pull a mark far out, and the centre too.", "Densities of states are of both spins, and are converged to about 5%, except beside narrow peaks and in dips. Those at the Fermi level are averaged over about 0.1 eV, so beside a steep edge they take in its tail.", "These states are calculated without spin–orbit coupling, which would split Pt 5d."], "caution": "Some of these results are doubtful; see the notes after them.", "values": {"filled_shells": {"Pt 5d": {"electrons_per_atom": 9.4, "centre_eV": -3.69, "lower_mark_eV": -4.7, "upper_mark_eV": -2.5}, "Zn 3d": {"electrons_per_atom": 10.0, "centre_eV": -7.88, "lower_mark_eV": -8.0, "upper_mark_eV": -7.8}}, "states_at_the_fermi_level_per_eV_per_atom": 0.27, "mean_states_per_eV_per_atom_in_ranges_from_the_fermi_level": {"−1.5 to 0 eV": 0.3, "−0.3 to 0 eV": 0.24, "0 to 0.3 eV": 0.32, "0 to 1.5 eV": 0.32}, "shares_at_the_fermi_level_percent": {"Pt 5d": 10, "the rest": 89}, "states_at_the_fermi_level_per_eV_per_atom_of_its_element": {"Pt 5d": 0.2, "Zn 3d": 0.003}}, "structure": {"cell": {"a": 4.52, "c": 21.659}, "sites": [["Mg", "6c", 0, 0, 0.1265], ["Mg", "6c", 0, 0, 0.3759], ["Pt", "3a", 0, 0, 0], ["Zn", "6c", 0, 0, 0.2531]], "relaxed_in": "r²SCAN", "starting_structure": "a calculated one from the Alexandria database"}, "ground_state": {"method": "r²SCAN", "program": "our DFT code", "energy_above_hull_meV_per_atom": 109, "magnetic_order": "none"}, "notes_on_the_results": {"notes": ["Within 1.5 eV of the Fermi level the density of states, per eV and atom and averaged over about 0.1 eV, is highest (0.40) at −1.15 eV. Within 1.5 eV of the Fermi level it is lowest (0.23) at −0.30 eV.", "The rest of the states lies in shells that aren't named, such as most elements' outer s, or in no orbital, as between the atoms. At the Fermi level it is so large that the named shells are a poor description. Most metals' empty p shells aren't projected on, so their neighbours' counts and shares take in part of that weight."]}, "run_times": {"this_property": ["Our DFT code, r²SCAN single point with density of states (7 atoms, 9×9×9 k-mesh, 17×17×17 k-mesh for the density of states): 15 s on 16 vCPUs (AMD EPYC)."]}}